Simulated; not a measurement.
{"material": "amorphous Si₇₈B₂₂ oxynitride with 43% N", "nominal_atomic_percent": {"B": 8.61, "N": 26.17, "O": 34.7, "Si": 30.52}, "how_its_cells_were_made": "The learned potential PET-MAD-S 1.6 cooled 6 melts of about 100 atoms (starting temperature 3700 to 4500 K) at 100 to 120 K/ps, with its pressure corrected to DFT's, to 45% of their starting temperature, and then to 300 K in a few ps. VASP, in r²SCAN+rVV10 without spin, then relaxed each glass's atoms and volume at 0 K. Springs kept the hot anions from pairing. So fast a quench leaves more disorder than a real glass has, and the composition may really crystallise or unmix.", "caution": "Some of these results are doubtful; see the notes after them.", "cells": 6, "density": {"method": "The volume that VASP's r²SCAN+rVV10 gave after the learned potential's quench.", "known_error": "It was 4% from the measured density (root mean square) in 45 oxide glasses and dense films.", "g_per_cm3": 2.56}, "thermal_conductivity": {"method": "Calculated by the harmonic theory of Allen and Feldman, in r²SCAN+rVV10 without spin, by our plane-wave PAW DFT code. That relaxed each cell's atoms again at its volume, to 0.003 eV/Å, and found its force constants by perturbation theory, at 500 eV and Γ. They were interpolated to 4×4×4 wavevectors, with the long-ranged forces of the Born charges. A mode's diffusivity sums its couplings to the others by the heat flux, and we gave that sum's delta function a Gaussian's standard deviation of 1.7 to 1.9 meV, which is four spacings of the lower half of the modes. The modes have Bose–Einstein statistics, and the structure is frozen at every temperature. Anharmonicity, the long free paths of sound waves, any electrons' heat and a film's interfaces are left out.", "known_error": "It usually reads low, and it failed its check on films. For about 55 bulk oxide glasses at room temperature, it gave a median 0.8 of the measured value, and 0.65 to 1.1 for eight in ten. About a quarter of those were measured as diffusivities, which we multiplied by our own heat capacities. For 19 oxide and nitride films the median was 0.8 too, but that range was 0.5 to 1.6, and it predicted the changes between one laboratory's films no better than assuming none. In–Zn and In–Ga–Zn oxides read 0.45 to 0.75, and no oxide of Hf or Zr could be checked. Other temperatures are nearly unchecked, and the cold values can be much lower still, as Si₃N₄'s was at 100 K.", "numerical_tests": "In tests on three to fourteen oxide cells each, other k-points, a higher cutoff or HSE06 moved the value at 300 K by under 2%. Twice the atoms moved Al₂O₃'s by 2%, and SiO₂'s by −1 ± 8%. VASP's force constants, with our own sum, agreed within 3% in two cells.", "cautions": ["Some of these results are doubtful; see the notes after them."], "at_300_k_w_per_m_k": 1.02, "its_standard_error_over_the_cells": 0.03, "by_cell_at_300_k_w_per_m_k": {"1": 0.983, "2": 0.997, "3": 0.913, "4": 0.969, "5": 1.11, "6": 1.12}, "thermal_diffusivity_at_300_k_mm2_per_s": 0.543, "by_temperature_w_per_m_k": {"100 K": 0.412, "150 K": 0.63, "200 K": 0.795, "250 K": 0.92, "300 K": 1.02, "400 K": 1.15, "500 K": 1.23, "600 K": 1.29}, "notes_on_the_results": {"cautions": ["In cell 6, halving or doubling the Gaussian changes the value at 100 K by 11%."]}}, "minimum_thermal_conductivity": {"method": "Cahill and Pohl's formula, for comparison, with the speeds of sound from Voigt's averages of VASP's r²SCAN+rVV10 elastic constants. For those a learned potential proposed how the ions follow a strain.", "known_error": "For about 75 oxides and nitrides, the value at 300 K was a median 1.0 times the measured one, and 0.7 to 1.6 for eight in ten. Such cells' Young's moduli average about a fifth under the measured ones, so the speeds are probably a tenth low.", "longitudinal_and_transverse_speeds_km_per_s": [7.97, 4.57], "at_300_k_w_per_m_k": 1.4, "at_high_temperature_w_per_m_k": 1.8}, "thermodynamics": {"method": "Our harmonic sums over the same r²SCAN+rVV10 modes of our DFT code, at constant volume.", "known_error": "They weren't checked against measurements. They leave out anharmonicity, expansion, the glass transition and the configurational entropy.", "heat_capacity_j_per_g_k": {"100 K": 0.211, "150 K": 0.365, "200 K": 0.505, "250 K": 0.627, "300 K": 0.732, "400 K": 0.895, "500 K": 1.01, "600 K": 1.09}, "vibrational_entropy_at_300_k_j_per_k_and_mole_of_atoms": 11.3, "zero_point_energy_mev_per_atom": 114.0}, "vibrations": {"method": "Our sums over the same harmonic r²SCAN+rVV10 modes and Allen–Feldman diffusivities of our DFT code, with the cells pooled. A participation ratio is 1 where all atoms share a mode's energy equally.", "known_error": "They weren't checked against measurements. In four cells of various glasses, VASP's wavenumbers agreed within about 5 cm⁻¹ (root mean square). So small a cell describes the lowest band poorly, and overstates a localised mode's participation ratio.", "columns": ["per cent of the modes", "their mean diffusivity in mm²/s", "per cent of the conductivity at 300 K", "their mean participation ratio at Γ", "per cent of the infrared intensity at Γ, by the Born charges of every cell"], "by_wavenumber_per_cm": {"0 to 100": [2.4, 1.299, 10.5, 0.38, 0.0], "100 to 200": [9.2, 0.763, 22.6, 0.45, 0.3], "200 to 300": [11.1, 0.653, 21.7, 0.46, 0.9], "300 to 400": [12.6, 0.553, 18.5, 0.48, 2.9], "400 to 500": [11.0, 0.437, 11.2, 0.46, 5.8], "500 to 600": [6.9, 0.367, 5.0, 0.4, 3.6], "600 to 700": [7.3, 0.345, 3.9, 0.32, 4.2], "700 to 800": [7.8, 0.274, 2.7, 0.32, 8.0], "800 to 900": [7.6, 0.202, 1.5, 0.26, 15.6], "900 to 1000": [7.0, 0.169, 0.9, 0.19, 16.4], "1000 to 1100": [6.6, 0.21, 0.8, 0.18, 16.9], "1100 to 1200": [5.1, 0.245, 0.5, 0.15, 11.3], "1200 to 1300": [2.7, 0.225, 0.2, 0.09, 5.8], "1300 to 1400": [1.3, 0.081, 0.0, 0.05, 3.1], "1400 to 1500": [0.8, 0.158, 0.0, 0.04, 3.2], "1500 to 1600": [0.3, 0.044, 0.0, 0.03, 0.8], "1800 to 1900": [0.1, 0.01, 0.0, 0.02, 0.4], "1900 to 2000": [0.1, 0.042, 0.0, 0.02, 0.4], "2000 to 2100": [0.1, 0.016, 0.0, 0.02, 0.5]}}, "dielectric_response": {"method": "Perturbation theory in r²SCAN+rVV10 by our DFT code, on a shifted 2×2×2 mesh, with the ions' part from the harmonic modes at Γ. One soft mode can dominate that part in a cell, so these are medians over every cell.", "known_error": "These weren't themselves checked against measurements. In 356 oxide cells both constants were a median 2% above those of a method in VASP, whose static constant erred by about 25% against measured oxides. That one was 1.6 to 1.8 times too high for five of nine films with much La or Zr, and only 0.4 to 0.6 of the four highest measured constants, those of Nb₂O₅, SrTa₂O₆, LaLuO₃ and a bismuth borate.", "electronic_dielectric_constant": 2.92, "static_dielectric_constant": 5.6, "mean_born_charges_e": {"B": 2.13, "N": -2.12, "O": -1.76, "Si": 3.22}}, "notes_on_the_results": {"caution": ["In these cells, as last relaxed in r²SCAN+rVV10 by our DFT code, boron has only two neighbours within 2 Å at 5 of 52 sites. The learned potential's fast quench often leaves such atoms, which a real glass needn't have. In r²SCAN+rVV10, cells with them typically have a harmonic mode at 1,800 to 2,100 cm⁻¹, which cells without them lack."]}, "run_times": ["r²SCAN+rVV10 relaxation, perturbation theory with a field and Allen–Feldman sums in our DFT code, 6 runs (97 to 102 atoms): 317 to 413 s each on 16 vCPUs (AMD EPYC)."]}